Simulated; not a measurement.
{"formula": "NdFeO3", "space_group": "Pnma", "property": "relaxed structure and ground state", "method": {"name": "vdW-DF2", "program": "VASP 6.6.1", "in_general": "The crystal is relaxed with density functional theory in VASP, a plane-wave PAW code, using vdW-DF2, a nonlocal van der Waals functional, with spin. DFT starts from a learned potential's guess (PET-MAD or PET-OMat) where that lies near the starting structure, and from the starting structure too where the guess goes far. A few collinear magnetic orders are tried wherever a moment survives, and the relaxation keeps the starting symmetry unless such an order lowers it. All this is at 0 K, for perfectly ordered crystals, without zero-point energy, spin–orbit coupling or a Hubbard U. VASP gives the energies, forces and stresses, and our own optimiser moves the atoms and the cell, with the stress corrected for the finite cutoff.", "caveats": ["Holding 4f in the core can leave false steps in formation energy against La and Lu, which keep it in the valence. We haven't measured them in vdW-DF2. A frozen 4f shell overstates the lanthanides' contraction. In our r²SCAN tests against measured cells, insulators' volumes were typically 2% too large with Pr or Nd and 1 to 2% too small with Dy to Tm, against 0.5% too large with Y, La or Lu.", "This functional's exchange is a GGA's, which makes a magnetic insulator's gap far too narrow, or closes it. In our test rev-vdW-DF2 gave NiCl₂ 1.0 eV, where HSE06 gave 4.2.", "Our PAW files hold the 4f electrons of Nd in the core, as those of a trivalent ion, so its 4f moments and levels are left out unless a method treats that shell by name."]}, "notes": ["Nd is calculated as trivalent, with its 4f electrons held in the core, so their moment and levels are left out.", "Holding 4f in the core can leave false steps in formation energy against La and Lu, which keep it in the valence. We haven't measured them in vdW-DF2. A frozen 4f shell overstates the lanthanides' contraction. In our r²SCAN tests against measured cells, insulators' volumes were typically 2% too large with Pr or Nd and 1 to 2% too small with Dy to Tm, against 0.5% too large with Y, La or Lu.", "This functional's exchange is a GGA's, which makes a magnetic insulator's gap far too narrow, or closes it. In our test rev-vdW-DF2 gave NiCl₂ 1.0 eV, where HSE06 gave 4.2."], "structure": {"cell": {"a": 5.809, "b": 7.93, "c": 5.561}, "sites": [["Nd", "4c", 0.0597, 0.25, 0.4864], ["Fe", "4a", 0, 0, 0], ["O", "4c", 0.4719, 0.25, 0.5925], ["O", "8d", 0.201, 0.5486, 0.7028]], "relaxed_in": "vdW-DF2", "starting_structure": "a measured one from the Crystallography Open Database", "before_relaxation": {"space_group": "Pnma", "cell": {"a": 5.589, "b": 7.762, "c": 5.449}, "sites": [["Nd", "4c", 0.0491, 0.25, 0.4891], ["Fe", "4a", 0, 0, 0], ["O", "4c", 0.476, 0.25, 0.5866], ["O", "8d", 0.2051, 0.5459, 0.7045]]}}, "values": {"volume_Å3_per_atom": 12.81, "density_g_per_cm3": 6.43, "formation_energy_eV_per_atom": -2.675, "band_gap_eV": 0.6, "least_direct_gap_eV": 0.6, "magnetic_order_without_4f_moments": "antiferromagnetic", "net_spin_moment_without_4f_moments_μB_per_formula_unit": 0.0, "largest_atomic_spin_moment_without_4f_moments_μB": 3.56}, "measured": ["Measured at 293 K: a = 5.589 Å, b = 7.762 Å and c = 5.449 Å (Streltsov and Ishizawa, Acta Crystallographica B, 1999; COD 2003124). The relaxed volume is 8.4% larger. In the measured cell, the relaxed fractional coordinates put every atom within 0.07 Å of its measured place."], "notes_on_the_results": {"notes": ["Relaxed NdFeO₃: space group Pnma, 20 atoms in the primitive cell, 12.81 Å³ per atom, 6.43 g/cm³", "Neighbours: Nd has 8 O at 2.40 to 2.78 Å [1 more O at 3.26 Å]. Fe has 6 O (2 at 2.05, 2 at 2.06 and 2 at 2.11 Å) [FeO₆ octahedron]. O1 has 2 Fe at 2.05 Å (150° apart) and 2 Nd at 2.40 and 2.47 Å. O2 has 2 Fe at 2.06 and 2.11 Å (150° apart) and 3 Nd (1 at 2.44, 1 at 2.64 and 1 at 2.78 Å). The shortest Nd–Fe distance is 3.24 Å, Nd–Nd 3.92 Å and Fe–Fe 3.96 Å.", "Formation energy: −2.675 eV per atom, from double hcp Nd (space group P6_3/mmc), ferromagnetic bcc Fe (space group Im-3m) and O₂ molecules.", "Magnetism: antiferromagnetic, with no net moment. Spins are opposed in all of the Fe–Fe pairs at 3.96 Å and in all at 4.02 Å. The spins form alternating (110) layers, 2.3 Å apart. The pairs that O bridges at over 140° are Fe–O–Fe at 3.96 Å (150°) and 4.02 Å (150°), all opposed. The moments within atomic spheres, whose radii are about 0.4 of each atom's shortest bond and so grow with it, are Fe ±3.56 μB. Nd's 4f moment is left out, since its 4f electrons are held in the core.", "This is the lowest state found from 30 collinear starts. On one structure close to the final one, rougher runs with fewer k-points give the states these energies in meV per Fe, by the share of Fe–Fe pairs that are opposed: this order (all at 3.96 Å and all at 4.02 Å), −204; none at 3.96 Å and all at 4.02 Å, −109; half at 3.96 Å and half at 4.02 Å, −61; none at 3.96 Å and half at 4.02 Å, −47; parallel, 0. With each relaxed and with the full k-points, this state lies 140 meV per Fe below parallel spins. The list leaves out further states, from −37 up. In the list, the states at −109, −47 and 0 are metals.", "Band gap (vdW-DF2): 0.60 eV, direct, at the zone-boundary point k = (0, 0.5, 0.5). Here k is in the reciprocal axes of the conventional cell."]}, "run_times": {"this_calculation": ["The learned potential PET-OMat, first guess at the structure, which DFT may not use (20 atoms): 13 s on 4 vCPUs (AMD EPYC).", "VASP, vdW-DF2 single point, 38 runs: from 88 s (20 atoms, 72 k-points, light settings) to 18 min (40 atoms, 36 k-points, spin-polarised, light settings) on 32 vCPUs, summing to 3.9 h.", "The learned potential PET-OMat, finite-difference Hessian to precondition DFT's relaxation, 4 runs (20 atoms): 13 to 16 s each on 4 vCPUs (AMD EPYC), summing to 58 s.", "VASP, vdW-DF2 relaxation, 4 runs (20 atoms, spin-polarised): from 13 min (72 k-points, 6 steps) to 49 min (90 k-points, 10 steps) on 32 vCPUs, summing to 1.9 h.", "VASP, vdW-DF2 single point with band energies (20 atoms, 90 k-points, bands at 213 k-points, spin-polarised): 23 min on 32 vCPUs (AMD EPYC).", "Together these used 196 vCPU-hours."]}}